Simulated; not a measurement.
{"formula": "FeNbMoO6", "space_group": "P4_2nm", "property": "electronic permittivity and Born charges", "method": {"name": "HSE06 perturbation theory, with the ions held, on the structure from r²SCAN+U (U = 2.5 eV on Fe and 2.7 eV on Mo), in its magnetic order", "program": "dft", "known_error": "In our tests of HSE06 on 15 magnetic insulators, beside four in which it gave no value or didn't finish, the electronic permittivity was typically 6% from the measured one, and no crystal's mean error was much over 10%, except in two compounds of Eu, whose values were 20 and 51% too high, but no tested crystal had a moment on a 4d or 5d metal."}, "notes": ["The indices and the reflectance, at normal incidence, hold well below the gap and above the vibrations, and the polarisability is by Clausius and Mossotti's relation. A single permittivity is a mean over directions, and the single index and the reflectance follow from the mean electronic permittivity. The principal indices are listed lowest first, and the birefringence is their spread.", "Tensors have x along a and y in the plane of a and b, and a Born tensor is that of the atom at its site's listed position, with a row for each direction of the field. An element's sites are numbered in the structure's order.", "The structure's stability wasn't tested in HSE06.", "The remaining notes are on the crystal's structure and ground state.", "The gap in r²SCAN+U may be too narrow, but a U on Mo or W can also open a gap in a crystal that is really a metal.", "r²SCAN+U can choose the wrong magnetic order, or give one to a crystal that really has none."], "caution": "Some of these results are doubtful; see the notes after them.", "structure": {"cell": {"a": 4.683, "c": 9.362}, "sites": [["Fe", "2a", 0, 0, 0], ["Nb", "2a", 0, 0, 0.3382], ["Mo", "2a", 0, 0, 0.6652], ["O", "4c", 0.1934, 0.1934, 0.497], ["O", "4c", 0.2077, 0.2077, 0.8201], ["O", "4c", 0.2151, 0.2151, 0.1766]], "relaxed_in": "r²SCAN+U (U = 2.5 eV on Fe and 2.7 eV on Mo)", "starting_structure": "a calculated one from the Alexandria database"}, "values": {"electronic_permittivity": 6.35, "refractive_index": 2.52, "principal_refractive_indices": [2.52, 2.52, 2.523], "birefringence": 0.003, "reflectance_below_the_gap": 0.187, "electronic_polarisability_Å3_per_formula_unit": 15.7, "electronic_permittivity_tensor": [[6.35, 0, 0], [0, 6.35, 0], [0, 0, 6.36]], "born_charges_e": [{"site": "Fe", "mean": 2.47, "tensor": [[2.78, -0.47, 0], [-0.47, 2.78, 0], [0, 0, 1.86]]}, {"site": "Nb", "mean": 7.98, "tensor": [[7.8, -0.89, 0], [-0.89, 7.8, 0], [0, 0, 8.35]]}, {"site": "Mo", "mean": 7.53, "tensor": [[7.58, -1.71, 0], [-1.71, 7.58, 0], [0, 0, 7.43]]}, {"site": "O1", "mean": -2.79, "tensor": [[-2.16, -0.87, -0.03], [-0.87, -2.16, -0.03], [0.07, 0.07, -4.06]]}, {"site": "O2", "mean": -3.01, "tensor": [[-3.33, -1.94, -0.76], [-1.94, -3.33, -0.76], [-0.81, -0.81, -2.35]]}, {"site": "O3", "mean": -3.19, "tensor": [[-3.59, -2.31, 0.89], [-2.31, -3.59, 0.89], [0.5, 0.5, -2.41]]}]}, "ground_state": {"method": "r²SCAN+U", "program": "dft", "energy_above_hull_meV_per_atom": 56, "magnetic_order": "antiferromagnetic"}, "notes_on_the_results": {"notes": ["Where the gap without exact exchange is narrow or closed, as it is here, HSE06's electronic permittivity can be far off.", "The remaining notes are on the crystal's structure and ground state.", "In a separate calculation of its elastic constants at 0 K, a strain lowered the structure's energy, so it came out mechanically unstable. These values are for it undistorted."]}, "run_times": {"this_property": ["HSE06 single point (36 atoms, 32 k-points, spin-polarised): 12 min on 16 vCPUs (Intel Xeon).", "HSE06 DFPT permittivity and Born charges with their ground state (36 atoms, 32 k-points, further k-points of its own for the field's response, spin-polarised): 16 min on 32 vCPUs (Intel Xeon).", "Together these used 12 vCPU-hours."]}}